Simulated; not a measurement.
{"formula": "GaS", "space_group": "R-3m", "property": "point defect", "of": {"defect": "O on S's site"}, "method": {"name": "r²SCAN+rVV10 supercell at one k-point, searched from several starting structures in PBEsol, corrected for its size, and set against HSE06's band edges", "program": "VASP 6.6.1, with our DFT code for the band edges and the permittivity, and pydefect 0.10.1 for the correction", "known_error": "This sort of defect wasn't checked systematically, but donors' levels deeper than 0.1 eV were 0.4 eV from measured ones on average, and anion vacancies' 0.6 eV; formation energies were 0.5 eV off for Schottky and Frenkel pairs, nearly all in halides, and a like calculation of neutral oxygen vacancies was 0.8 eV off."}, "notes": ["Charges from +2 to −2 were calculated, in a supercell of 48 atoms whose images lie 10.8 Å apart. There, at one mean-value k-point, away from Γ, VASP relaxed 15 defect structures with PBEsol, and then, with r²SCAN+rVV10, the best at each charge that the defect held. A relaxation stops, often at its first step in the second functional, once it is predicted to gain under 4 meV more in the first or 8 meV in the second, and that gain is counted. One that runs out of steps may have up to 50 meV left. The size correction (after Kumagai and Oba) uses a static permittivity of 5.4 to 9.5 by axis.", "O₂ is taken as no richer than at 1000 K and 1 bar, and all else is at 0 K.", "The remaining notes are on the crystal's structure and ground state.", "A real form can lie above another if it is made at high pressure or temperature. DFT can also misrank two forms, as r²SCAN puts rutile above anatase, and hcp Co above bcc.", "The gap in r²SCAN+rVV10 is typically 20 to 30% too narrow, by our tests."], "caution": "Some of these results are doubtful; see the notes after them.", "values": {"host_band_gap_eV": 2.42, "stable_charges": [0], "transition_levels": [], "formation_energy_with_fermi_level_at_valence_band_top_eV": {"0": 0.71, "-1": 3.3, "-2": 5.69}, "formation_energy_with_fermi_level_in_mid_gap_eV": 0.71, "growth_for_these_energies": {"favours_the_defect": "most", "chemical_potentials_from_elements_at_0_K_eV": {"O": -3.59, "S": -1.54}, "in_equilibrium_with": ["solid GaO from our own calculations"]}}, "structure": {"cell": {"a": 3.588, "c": 23.256}, "sites": [["Ga", "6c", 0, 0, 0.0523], ["S", "6c", 0, 0, 0.2351]], "relaxed_in": "r²SCAN+rVV10", "starting_structure": "a calculated one from the Materials Project"}, "ground_state": {"method": "r²SCAN+rVV10", "program": "our DFT code", "energy_above_hull_meV_per_atom": 6, "magnetic_order": "none"}, "notes_on_the_results": {"notes": ["Aligned by the mean electrostatic potential, HSE06's valence-band top lies 0.29 eV below r²SCAN+rVV10's, and its conduction-band bottom 0.18 eV above r²SCAN+rVV10's, whose gap is 1.95 eV with the supercell's settings. Unless it is said below, a deep level stays put while those edges move, so its depth changes by that edge's shift.", "The defect is neutral at every Fermi level, with no level in the gap. No negative state was found to be stable in the gap (though the crossing (0/−2) lies only 0.07 eV inside the conduction band).", "At a charge of 0, it has 3 Ga at 1.97 Å, where S had 3 Ga at 2.33 Å, and lies 0.6 Å off the site.", "At a charge of −2 it or the atoms near it can rearrange, but the best such structure that was found misses being stable by 0.15 eV where it comes nearest: it has 3 Ga at 1.88 to 2.15 Å, where S had 3 Ga at 2.33 Å, and lies 0.5 Å off the site.", "With the Fermi level at the valence-band top, the formation energy is 4.56 eV at a charge of +2. By these runs that charge is never stable, and in a larger cell the defect may not keep it.", "At a charge of −1, where it isn't stable, the last carriers may be the band's own, which only so small a cell holds near the defect. An electron that might trap itself beside it wasn't sought. Only the nearest neighbours are listed, so longer bonds may be left out. HSE06 often makes so wide a gap too narrow, by a few tenths of an eV or, in the widest, by over 2 eV, so levels may lie further from one edge or both than is given, and one just inside the true gap may be missed. The edges' error also passes into the formation energies of charged states, and of those with a shallow or localised carrier.", "The remaining notes are on the crystal's structure and ground state.", "The crystal lies 6 meV per atom above another structure of this formula, a measured one (COD 9008966) in space group P6_3/mmc."]}, "run_times": {"this_property": ["Our DFT code, r²SCAN single point, 2 runs (4 atoms): 3 s (100 k-points) and 9 s (512 k-points) on 4 vCPUs (Intel Xeon).", "Our DFT code, r²SCAN single point with band energies, 3 runs (4 atoms): from 3 s (100 k-points, bands at 25 k-points) to 5 s (100 k-points, bands at 94 k-points) on 4 vCPUs, summing to 11 s.", "Our DFT code, HSE06 single point with band energies (4 atoms, 100 k-points, bands at 2 k-points): 8 s on 16 vCPUs (AMD EPYC).", "Our DFT code, r²SCAN DFPT Γ-point phonons, permittivity and Born charges with their ground state (4 atoms, 242 k-points, 512-point k-mesh for the density and further k-points of its own for the field's response): 44 s on 4 vCPUs (Intel Xeon 6975P-C).", "pydefect, finite-size charge corrections, 16 runs: 2 to 3 s each on 4 vCPUs (AMD EPYC), summing to 46 s.", "Its runs, timed or not, include those on the perfect crystal, and any on an element, but not those behind its hull of competing phases."]}}